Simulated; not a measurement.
{"formula": "La2Ga2Ge", "space_group": "C2/m", "property": "plasma frequency and Fermi velocity", "method": {"name": "r²SCAN", "program": "The DFT code and BoltzTraP2 26.3.1", "known_error": "In our tests on 28 metals, its plasma frequencies missed the measured ones by 13% in the median and were mostly too high, most of all in the magnets Fe and FeSn, at 1.7 and 2.6 times the measured."}, "notes": ["BoltzTraP2 interpolated the bands from 5121 irreducible k-points. The sums over the Fermi surface are at 300 K, without spin–orbit coupling. The plasma frequency is Drude's, unscreened. All electrons are taken to have one mean free path λ, which isn't calculated. Correlations that make electrons heavier are left out."], "caution": "The crystal's structure or ground state is in some doubt; see the notes after the results.", "structure": {"cell": {"a": 11.467, "b": 4.312, "c": 11.256, "beta": 114.2}, "sites": [["La", "4i", 0.0971, 0, 0.4031], ["La", "4i", 0.2928, 0, 0.8592], ["Ga", "4i", 0.0115, 0, 0.8974], ["Ga", "4i", 0.3662, 0, 0.377], ["Ge", "4i", 0.4277, 0, 0.1824]], "relaxed_in": "r²SCAN", "starting_structure": "a calculated one from the Alexandria database"}, "values": {"plasma_frequency_eV": 2.54, "rms_fermi_velocity_1e5_m_per_s": 3.34, "resistivity_times_mean_free_path_1e-16_ohm_m2": 27.3, "lowest_plasma_frequency_eV": 2.39, "highest_plasma_frequency_eV": 2.73, "resistivity_times_mean_free_path_along_best_axis_1e-16_ohm_m2": 23.5, "resistivity_times_mean_free_path_along_worst_axis_1e-16_ohm_m2": 30.3}, "ground_state": {"method": "r²SCAN", "program": "dft", "energy_above_hull_meV_per_atom": 92, "magnetic_order": "none"}, "notes_on_the_results": {"notes": ["The plasma frequency is 2.73 eV at 7° from the normal to the bc plane, 2.50 along b and 2.39 at 7° from c, with a root mean square of 2.54. On their own k-mesh, these sums have 0.56 states per eV and atom at the Fermi level.", "The resistivity times λ is 23.5 × 10⁻¹⁶ Ω m² at 6° from a, 29.0 along b and 30.3 at 6° from the normal to the ab plane, with a harmonic mean of 27.3.", "The remaining notes are on the crystal's structure and ground state.", "Another structure of this formula, one built by analogy with a form of La₂Al₂Ge, in space group Cmcm, lies 81 meV per atom below the crystal."]}, "run_times": {"this_property": ["r²SCAN single point with band energies, 10 runs (10 atoms, 200 k-points): from 9 s (bands at 82 k-points) to 2.0 min (bands at 2,561 k-points) on 16 vCPUs (Intel Xeon), summing to 8.5 min.", "BoltzTraP2, band interpolation and Boltzmann transport, 4 runs (10 atoms): from 2 s (5 bands, 82 irreducible k-points) to 16 s (6 bands, 1,713 irreducible k-points) on 4 vCPUs (Intel Xeon), summing to 23 s.", "BoltzTraP2, band interpolation and Boltzmann transport (10 atoms, 6 bands, 5,121 irreducible k-points): 63 s on 32 vCPUs (Intel Xeon).", "Together these used 2.8 vCPU-hours."]}}